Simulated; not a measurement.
{"formula": "EuIn2Se2S2", "space_group": "Cccm", "property": "refractive index and optical absorption", "method": {"name": "r²SCAN+rVV10 by independent particles, moved to HSE06's gap, without excitons, local fields, phonons or spin–orbit coupling", "program": "dft", "known_error": "We have no test on magnets, and in our tests on 54 other crystals with direct gaps over 1.2 eV, it missed the refractive index measured below the gap by 3% on average."}, "notes": ["Spin–orbit coupling, which is left out, may change the gap and this spectrum.", "The onsets share the error of HSE06's gap. In our tests on three rock-salt chalcogenides of divalent europium, HSE06's gap was 1 to 1.5 eV narrower than the measured one, and we have no test on its other compounds.", "The remaining notes are on the crystal's structure and ground state.", "r²SCAN can make the volume of a compound of divalent Eu 5% too small.", "r²SCAN puts europium's filled 4f states too high, so the real gap may be much wider than r²SCAN's.", "r²SCAN+rVV10 can choose the wrong magnetic order, or give one to a crystal that really has none."], "caution": "Some of these results are doubtful; see the notes after them.", "values": {"refractive_index_at_long_wavelengths": 2.49, "electronic_permittivity": 6.2, "refractive_index_at_589_nm": 2.69, "refractive_index_at_589_nm_by_polarisation": {"along a": 2.82, "along b": 2.53, "along c": 2.72}, "birefringence_at_long_wavelengths": 0.294, "birefringence_at_589_nm": 0.294, "abbe_number": null, "onset_of_direct_absorption_at_1_per_μm_eV": 1.8, "onset_above_band_gap_eV": 0.05, "onset_of_direct_absorption_at_10_per_μm_eV": 2.02, "direct_absorption_at_589_nm_per_μm": 11, "efficiency_of_an_ideal_solar_cell_0.5_μm_thick_by_direct_absorption_percent": 26.2}, "structure": {"cell": {"a": 6.675, "b": 10.453, "c": 10.636}, "sites": [["Eu", "4a", 0, 0, 0.25], ["In", "8l", 0.0025, 0.2792, 0], ["Se", "8k", 0.25, 0.25, 0.3154], ["S", "8l", 0.2123, 0.0732, 0]], "relaxed_in": "r²SCAN+rVV10", "starting_structure": "a calculated one, made by putting other elements into a structure from the Materials Project or the Crystallography Open Database and relaxing it with the learned potential PET-OMat"}, "ground_state": {"method": "r²SCAN+rVV10", "program": "dft", "energy_above_hull_meV_per_atom": 10, "magnetic_order": "antiferromagnetic"}, "notes_on_the_results": {"notes": ["Every transition is moved up by 1.57 eV, which makes the least direct gap 1.75 eV, as in HSE06. That is also its band gap.", "The transition across r²SCAN+rVV10's least direct gap is forbidden or nearly so: its Kane energy 2|p|²/m is under 0.01 eV. The first transition at that point whose mean Kane energy is 1 eV or more lies 2.26 eV higher.", "The polarisations' onsets lie close together: their spread, from where one reaches 1 per μm to where all do, is 0.04 eV.", "Up to 9 eV, the mean ε₂, smoothed by 0.1 eV, has peaks of 2.8 at 2.2 eV, 10 at 5.7 eV and 9.7 at 7.4 eV.", "Light of 589 nm lies above the direct gap, so the index there is the real part of a complex one, which we haven't tested and which can change fast with the wavelength. The mean index doesn't rise from 656 nm to 486, where it is 3.00 and 2.36, so it has no Abbe number.", "Sunlight (AM1.5G) offers 21.0 mA/cm² above the band gap of 1.75 eV, of which a film 500 nm thick on a mirror, with no reflection at its front, absorbs 19.6. With only the radiative loss of a perfect absorber with that gap, a film's efficiency would be 26.2%. That is as uncertain as the absorption near the edge.", "The shift exceeds the gap that it corrects, so the strength of the absorption near the edge is uncertain. Where that absorption is strong, the index is uncertain too, even at long wavelengths. In a magnet one shift for all transitions is crude, and those within an ion's own shell, which colour many such crystals, are missing. r²SCAN+rVV10 misplaces the f levels of Eu, so the transitions from or to them are unreliable."]}, "run_times": {"this_property": ["HSE06 single point with band energies (28 atoms, 12 k-points, bands at 9 k-points, spin-polarised): 87 s on 32 vCPUs (Intel Xeon).", "r²SCAN+rVV10 single point with independent-particle optics (28 atoms, 54 k-points, 355 bands, k·p interpolation between the k-points, spin-polarised): 5.3 min on 16 vCPUs (Intel Xeon).", "r²SCAN+rVV10 single point with independent-particle optics (28 atoms, 54 k-points, 1 k-point for the optics, 84 empty bands, spin-polarised): 1.7 min on 16 vCPUs (Intel Xeon).", "Together these used 2.6 vCPU-hours."]}}